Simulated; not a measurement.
{"formula": "BiVO4", "space_group": "Pbcn", "property": "electronic permittivity and Born charges", "method": {"name": "HSE06 perturbation theory, with the ions held, on the structure from r²SCAN", "program": "dft", "known_error": "In our tests of HSE06 on 19 crystals without moments, the electronic permittivity was typically 2% from the measured one, and at worst 35% too low."}, "notes": ["The indices and the reflectance, at normal incidence, hold well below the gap and above the vibrations, and the polarisability is by Clausius and Mossotti's relation. A single permittivity is a mean over directions, and the single index and the reflectance follow from the mean electronic permittivity. The principal indices are listed lowest first, and the birefringence is their spread.", "Tensors have x along a and y in the plane of a and b, and a Born tensor is that of the atom at its site's listed position, with a row for each direction of the field. An element's sites are numbered in the structure's order.", "The structure's stability wasn't tested in HSE06.", "The values leave out spin–orbit coupling.", "The remaining notes are on the crystal's structure and ground state.", "A real form can lie above another if it is made at high pressure or temperature. DFT can also misrank two forms, as r²SCAN puts rutile above anatase, and hcp Co above bcc.", "With spin–orbit coupling a gap in r²SCAN is usually too narrow, so it needn't be nearer the real one than the gap without."], "values": {"electronic_permittivity": 5.22, "refractive_index": 2.28, "principal_refractive_indices": [2.25, 2.294, 2.31], "birefringence": 0.06, "reflectance_below_the_gap": 0.153, "electronic_polarisability_Å3_per_formula_unit": 11.1, "electronic_permittivity_tensor": [[5.33, 0, 0], [0, 5.06, 0], [0, 0, 5.26]], "born_charges_e": [{"site": "Bi", "mean": 5.35, "tensor": [[5.11, 0, 0.5], [0, 5.61, 0], [0.46, 0, 5.32]]}, {"site": "V", "mean": 4.6, "tensor": [[5.09, 0, 0.4], [0, 3.81, 0], [0.42, 0, 4.89]]}, {"site": "O1", "mean": -2.22, "tensor": [[-1.9, 0.32, 1.5], [0.4, -2.34, -0.54], [1.39, -0.51, -2.43]]}, {"site": "O2", "mean": -2.75, "tensor": [[-3.2, -1.14, 1.3], [-1.17, -2.37, 0.18], [1.3, -0.04, -2.67]]}]}, "measured": ["Measured: refractive index 2.51 (pucherite, at 671 nm, greatest principal value).", "Measured: refractive index 2.41 (pucherite, orthorhombic, at 671 nm, least principal value, lithium line).", "Measured: refractive index 2.41 (pucherite, at 671 nm, least principal value)."], "structure": {"cell": {"a": 5.023, "b": 11.979, "c": 5.307}, "sites": [["Bi", "4c", 0, 0.1148, 0.25], ["V", "4c", 0, 0.3935, 0.25], ["O", "8d", 0.1467, 0.3076, 0.0436], ["O", "8d", 0.2442, 0.0343, 0.9154]], "relaxed_in": "r²SCAN", "starting_structure": "a measured one from the Crystallography Open Database"}, "ground_state": {"method": "r²SCAN", "program": "dft", "energy_above_hull_meV_per_atom": 8, "magnetic_order": "none"}, "notes_on_the_results": {"notes": ["The remaining notes are on the crystal's structure and ground state.", "The crystal lies 8 meV per atom above another structure of this formula, one from the Materials Project in space group I4_1/a.", "Without spin–orbit coupling, a wide gap in r²SCAN of an oxide of Bi is typically within about 10% of the measured edge of absorption."]}, "run_times": {"this_property": ["HSE06 single point (24 atoms, 18 k-points): 18 s on 16 vCPUs (AMD EPYC).", "HSE06 DFPT permittivity and Born charges with their ground state (24 atoms, 18 k-points): 14 min on 16 vCPUs (AMD EPYC).", "Together these used 3.9 vCPU-hours."]}}